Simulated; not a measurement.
{"molecule": "In(CF3)3", "what": "The cross section and rate for the ionisation of tris(trifluoromethyl)indium by electrons, with its polarisability, in the gas", "formula": "C3F9In", "ligands": {"CF3": "trifluoromethyl"}, "about": "Each species is calculated as one molecule in vacuum, in its lowest form found. Molecules are chosen to fill series, and some have never been made.", "series": ["The ions of M(CF3)3, in the gas", "The ions of InX3, in the gas", "The ions of InMe₃₋ₙ(CF3)ₙ, in the gas", "The ions of In(CF3)ₙ, in the gas"], "method": {"structure": "The lowest form found of the neutral, a singlet, from starts that the learned potential OrbMol-v2 proposed. It was relaxed in ωB97X-D3(BJ), in PySCF.", "cross_section": "The binary-encounter-Bethe (BEB) model of Kim and Rudd (Phys. Rev. A 50, 3954), a formula with no fitted constant, on the binding and kinetic energies of Hartree–Fock orbitals from PySCF 2.15.1. Those are in def2-TZVP. The level with the largest share (99%) of the orbital that ωB97X-D3(BJ)'s ion lacks is moved to ωB97M-V's vertical ionisation energy, as is any that lies above that, and the others keep Hartree–Fock's energies, which are often too deep. The rates depend strongly on those levels, so they're rougher than the peak. It's the total over all the ions that a collision gives, but leaves out excitation followed by autoionisation. Orbitals of like energies are listed together. Atoms beyond Ne have that basis uncontracted, and SBKJC core potentials, after Huo and Kim (Chem. Phys. Lett. 319, 576). Ionisation from those cores is left out.", "on_G₀W₀'s_levels": "The same sum, on ωB97X-D3(BJ)'s orbitals in that basis, with their binding energies from PySCF's G₀W₀ (density-fitted, by analytic continuation), and with no level moved. Each estimates a band of the photoelectron spectrum, without spin–orbit coupling, though beyond about 20 eV a real band often breaks up into satellites. Levels that DFT puts deeper than 40 eV only keep DFT's energies, and are marked so. A level's make-up is Löwdin's, in the free atoms' orbitals.", "dipole_and_polarisability": "ωB97M-V without its VV10 term, in PySCF, with all electrons in x2c-TZVPPall and diffuse functions. The polarisability is the electronic part alone, from the dipole in small static fields."}, "checks_against_measurements": ["On 13 measured peak cross sections of main-group molecules (etchants, CO2 and halides of Si, Ga, Ge and Sn), BEB on Hartree–Fock's levels is off by a mean of 1.54 Å² (20.6%), and it misses the limits that were set beforehand (20% in values, 50% in their differences, and 85% of those with the right sign). Its mean signed error is -9.8%, and its largest is 3.71 Å². Its differences between related molecules are 38% off, and 10 of the 11 that are clearly not zero have the right sign. On those 13, BEB on G₀W₀'s levels is off by 22.7%, and misses the limits too. On 7 more (alcohols, oxides of nitrogen and C2H2), which are too few to judge, the two are off by 12.5% and 20.6%, or 16.1% and 19.5% with a rough value for SiMe4.", "The rates, and the cross sections away from the peak, aren't checked.", "On 240 measured photoelectron bands up to 20 eV, of 50 small closed-shell molecules with no metal (matched in order), G₀W₀ is off by a mean of 0.24 eV (1.6%) and at most 1.0 eV, which passes the limit of 3% that was set beforehand. On 58 measured first bands of closed shells, many with heavy atoms, G₀W₀ is off by a mean of 0.15 eV (1.3%) and at most 0.5 eV, which passes the limit of 3% that was set beforehand. Radicals' aren't checked.", "On 16 measured polarisabilities (of hydrides, halides, three metallocenes and OsO4), ωB97M-V is off by a mean of 0.31 Å³ (3.6%), which passes the limit of 6% that was set beforehand, as do its trends. It had no case like this one, so this counts as unchecked."], "doubts": ["Some of these results are doubtful; see the notes after them."], "vertical_ionisation_energy_eV": {"ωB97M-V": 11.16, "PBE0-D3(BJ)": 10.81, "r²SCAN-D4": 10.38, "B2GP-PLYP-D3(BJ)": 11.13}, "Hartree–Fock_orbitals_[binding_eV,kinetic_eV,electrons]": [[12.6, 63.2, 4, "moved to the ionisation energy"], [15.6, 58.4, 2], [18.0, 93.6, 8], [18.4, 90.7, 10], [19.6, 84.9, 12], [22.0, 68.7, 4], [22.4, 75.4, 12], [22.6, 60.2, 2], [26.3, 81.1, 6], [30.4, 120.0, 10], [44.6, 105.4, 12], [47.1, 92.0, 6], [99.7, 89.6, 6], [147.0, 59.7, 2], [313.1, 436.6, 6], [717.0, 1013.4, 18]], "BEB_cross_section_Å²": {"12 eV": 0.109, "15 eV": 0.513, "20 eV": 1.51, "30 eV": 5.62, "50 eV": 11.3, "70 eV": 13.9, "100 eV": 15.4, "200 eV": 14.7, "500 eV": 9.99, "1000 eV": 6.45}, "its_peak": {"eV": 124, "Å²": 15.6}, "BEB_rate_coefficient_for_Maxwellian_electrons_m³_per_s": {"kT = 2 eV": {"value": 7.7e-17, "with_the_methods'_highest_and_lowest_ionisation_energies": [7.7e-17, 1.2e-16]}, "kT = 3 eV": {"value": 8e-16, "with_the_methods'_highest_and_lowest_ionisation_energies": [8e-16, 1.1e-15]}, "kT = 5 eV": {"value": 7.2e-15, "with_the_methods'_highest_and_lowest_ionisation_energies": [7.2e-15, 8.4e-15]}, "kT = 10 eV": {"value": 5.6e-14, "with_the_methods'_highest_and_lowest_ionisation_energies": [5.6e-14, 6e-14]}}, "on_G₀W₀'s_levels": {"G₀W₀_levels_[binding_eV,kinetic_eV,electrons,make-up]": [[11.4, 69.2, 4, "42% F 2p, 27% C 2p"], [14.3, 65.4, 2, "57% F 2p, 30% In 5s"], [15.5, 96.2, 6, "100% F 2p"], [16.0, 91.8, 12, "98% F 2p"], [17.0, 85.3, 12, "99% F 2p"], [19.3, 64.7, 4, "64% F 2p, 26% C 2p"], [20.0, 53.1, 2, "49% F 2p, 33% C 2p"], [20.2, 77.2, 12, "75% F 2p"], [23.4, 85.0, 6, "56% F 2p"], [26.6, 118.3, 10, "97% In 4d"], [38.2, 105.9, 12, "83% F 2s"], [40.8, 90.3, 6, "69% F 2s"], [87.1, 89.9, 6, "100% In 4p", "DFT's"], [130.3, 60.5, 2, "99% In 4s", "DFT's"], [286.5, 436.0, 6, "100% C 1s", "DFT's"], [675.1, 1012.8, 18, "100% F 1s", "DFT's"]], "BEB_cross_section_Å²": {"12 eV": 0.0636, "15 eV": 0.447, "20 eV": 2.39, "30 eV": 7.75, "50 eV": 14.2, "70 eV": 17.0, "100 eV": 18.5, "200 eV": 17.2, "500 eV": 11.6, "1000 eV": 7.43}, "its_peak": {"eV": 116, "Å²": 18.6}, "BEB_rate_coefficient_for_Maxwellian_electrons_m³_per_s": {"kT = 2 eV": 8e-17, "kT = 3 eV": 9.9e-16, "kT = 5 eV": 9.8e-15, "kT = 10 eV": 7.5e-14}, "agreement": "Its first level, at 11.43 eV, is 2% above ωB97M-V's vertical ionisation energy without its spin–orbit shift. Its peak is 19% above that on Hartree–Fock's levels, and its rate at kT = 3 eV is 24% above theirs."}, "in_ωB97M-V": {"dipole_moment_D": 0.09, "mean_polarisability_Å³": 12.1}, "atoms_in_ωB97X-D3(BJ)_Å": "In 0.000 0.000 0.000; F -1.765 -0.067 -2.427; C -1.827 -0.450 -1.132; F -2.072 -1.786 -1.129; F -2.917 0.150 -0.596; F 0.962 -0.940 2.657; C -0.020 -0.128 2.191; F -1.186 -0.601 2.686; F 0.178 1.092 2.752; F 2.331 -0.503 -1.759; C 1.845 0.551 -1.056; F 1.636 1.553 -1.944; F 2.834 0.960 -0.229", "notes_on_the_results": {"doubts": ["ωB97M-V probably spreads the hole over the fluorines too widely. For 112 smaller fluorides where r²SCAN is similarly low, its vertical ionisation energy was a median 0.31 eV (2%) below CCSD(T)'s, and mostly 0.1 to 0.5 eV."]}, "run_times": ["ωB97X-D3(BJ) relaxations of a neutral species, with its vibrations, and its single points in four functionals and with spin–orbit coupling, and its ions at that structure, its Hartree–Fock orbitals and its dipole in small fields, in PySCF (13 atoms): 915 s on 16 vCPUs (AMD EPYC).", "ωB97X-D3(BJ) single points of a neutral and its cation, with the neutral's Hartree–Fock orbitals and G0W0 levels, in PySCF (13 atoms): 329 s on 16 vCPUs (Intel Xeon)."]}